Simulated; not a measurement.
{"formula": "MgInAlSe4", "space_group": "I-4", "property": "infrared spectrum", "method": {"name": "r²SCAN+rVV10, from the harmonic vibrations at Γ and the Born charges, with the response to a field in r²SCAN", "program": "dft", "known_error": "In our tests of r²SCAN on 200 measured infrared and Raman lines of 41 crystals, half of the frequencies were within 1.6% and nine in ten within 7%, soft ones worst, but no intensity was compared with a measurement."}, "notes": ["By symmetry, the optical modes are 3A, seen in Raman spectra alone; and 5B + 5E, seen in both Raman and infrared spectra.", "Only a few kinds of bond are examined in naming a mode's motion, so it may also stretch others.", "The lines are at their harmonic, transverse frequencies. Stability away from Γ wasn't calculated. Intensities are areas, averaged over directions and for a mole of the formula as it's written. A relative one has the largest as 100, and is null where symmetry forbids the line. Brackets give the direction of the field that is absorbed. Only the main shares of the kinetic energy are given.", "The remaining notes are on the crystal's structure and ground state.", "The gap in r²SCAN+rVV10 is typically 20 to 30% too narrow, by our tests."], "caution": "Some of these results are doubtful; see the notes after them.", "structure": {"cell": {"a": 5.88, "c": 10.892}, "sites": [["Mg", "2a", 0, 0, 0], ["In", "2b", 0, 0, 0.5], ["Al", "2c", 0, 0.5, 0.25], ["Se", "8g", 0.2483, 0.2485, 0.1409]], "relaxed_in": "r²SCAN+rVV10", "starting_structure": "a calculated one from the Alexandria database"}, "values": {"infrared_active_lines": 10, "strongest_line_cm-1": 370, "its_intensity_km_per_mol": 564, "total_intensity_km_per_mol": 1881, "highest_polar_longitudinal_frequency_cm-1": 392, "lines": [{"frequency_cm-1": 72, "symmetry": "E (⊥ c)", "relative_intensity": 5, "raman_active": true, "kinetic_energy": "Se 73%, In 22%"}, {"frequency_cm-1": 85, "symmetry": "B (∥ c)", "relative_intensity": 2, "raman_active": true, "kinetic_energy": "Se 48%, In 38%"}, {"frequency_cm-1": 108, "symmetry": "E (⊥ c)", "relative_intensity": 3, "raman_active": true, "kinetic_energy": "Se 66%, In 17%"}, {"frequency_cm-1": 128, "symmetry": "A", "relative_intensity": null, "raman_active": true, "kinetic_energy": "Se 100%"}, {"frequency_cm-1": 128, "symmetry": "B (∥ c)", "relative_intensity": 2, "raman_active": true, "kinetic_energy": "Se 87%"}, {"frequency_cm-1": 176, "symmetry": "A", "relative_intensity": null, "raman_active": true, "kinetic_energy": "Se 100%"}, {"frequency_cm-1": 204, "symmetry": "A", "relative_intensity": null, "raman_active": true, "kinetic_energy": "Se 100%"}, {"frequency_cm-1": 208, "symmetry": "E (⊥ c)", "relative_intensity": 31, "raman_active": true, "kinetic_energy": "Se 61%, In 38%"}, {"frequency_cm-1": 218, "symmetry": "B (∥ c)", "relative_intensity": 27, "raman_active": true, "kinetic_energy": "Se 62%, In 37%"}, {"frequency_cm-1": 272, "symmetry": "E (⊥ c)", "relative_intensity": 82, "raman_active": true, "kinetic_energy": "Mg 81%, Se 19%"}, {"frequency_cm-1": 289, "symmetry": "B (∥ c)", "relative_intensity": 60, "raman_active": true, "kinetic_energy": "Mg 66%, Se 27%"}, {"frequency_cm-1": 322, "symmetry": "B (∥ c)", "relative_intensity": 23, "raman_active": true, "kinetic_energy": "Al 75%", "motion": "stretches Al–Se"}, {"frequency_cm-1": 370, "symmetry": "E (⊥ c)", "relative_intensity": 100, "raman_active": true, "kinetic_energy": "Al 84%, Se 16%", "motion": "stretches Al–Se"}]}, "ground_state": {"method": "r²SCAN+rVV10", "program": "dft", "energy_above_hull_meV_per_atom": 4, "magnetic_order": "none"}, "notes_on_the_results": {"notes": ["The second strongest line, at 272 cm⁻¹, is 82% as strong as the strongest, so a small error could make them change places.", "The Born charges, as means over directions and each element's atoms, are 2.01 for Mg, 2.77 for In, 2.42 for Al and −1.80 for Se. A line's dipole needn't follow from the mean Born charges, since their principal values run from −2.38 to −1.02 for Se."]}, "run_times": {"this_property": ["r²SCAN+rVV10 finite-difference Γ-point phonons with their ground state (7 atoms, 75 k-points): 29 s on 16 vCPUs (AMD EPYC).", "r²SCAN DFPT permittivity and Born charges with their ground state (7 atoms, 75 k-points, further k-points of its own for the field's response): 21 s on 16 vCPUs (AMD EPYC).", "Together these used 13 vCPU-minutes."]}}